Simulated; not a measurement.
{"formula": "Sb4O4(SO4)(OH)2", "space_group": "Pca2_1", "property": "spin–orbit splittings at the band edges", "method": {"name": "r²SCAN with spin–orbit coupling", "program": "dft", "known_error": "In our tests on 11 semiconductors with no atom heavier than tellurium, r²SCAN's split-off energies were typically 5% under the measured ones (in Carrier and Wei, arXiv:cond-mat/0403409), while its gaps are usually too narrow, and its spin splittings have had only one test against measurement (Sakano et al., arXiv:1205.3005)."}, "notes": ["The bands, and so the gap, were made self-consistent with spin–orbit coupling, with no atom moved.", "Coordinates of k are in the reciprocal axes of the conventional cell.", "The remaining notes are on the crystal's structure and ground state.", "The gap in r²SCAN is typically 20 to 30% too narrow, by our tests."], "values": {"r²SCAN_gap_without_the_coupling_eV": 3.92, "r²SCAN_gap_with_the_coupling_eV": 3.88, "valence_top_at": "Γ", "conduction_bottom_at": "near k = (0, 0.04, 0)", "valence_spin_splitting_meV": 0, "valence_spin_splitting_coefficient_α_eV_Å": "under 0.05", "conduction_spin_splitting_meV": 7, "conduction_spin_splitting_coefficient_α_eV_Å": 0.15}, "structure": {"cell": {"a": 5.803, "b": 11.308, "c": 15.024}, "sites": [["Sb", "4a", 0.0209, 0.1382, 0], ["Sb", "4a", 0.0529, 0.3586, 0.4839], ["Sb", "4a", 0.1032, 0.4124, 0.1586], ["Sb", "4a", 0.1545, 0.0928, 0.3188], ["O", "4a", 0.0383, 0.2916, 0.7703], ["O", "4a", 0.0717, 0.0104, 0.8844], ["O", "4a", 0.1165, 0.4905, 0.5859], ["O", "4a", 0.1543, 0.8879, 0.2201], ["O", "4a", 0.1477, 0.7515, 0.8176], ["O", "4a", 0.1847, 0.294, 0.0668], ["O", "4a", 0.2044, 0.1922, 0.428], ["O", "4a", 0.2233, 0.0369, 0.0714], ["O", "4a", 0.2193, 0.4475, 0.9134], ["O", "4a", 0.2268, 0.698, 0.6635], ["H", "4a", 0.1382, -0.0154, 0.111], ["H", "4a", 0.1408, 0.3976, 0.8702], ["S", "4a", 0.1818, 0.7623, 0.244]], "relaxed_in": "r²SCAN", "starting_structure": "a measured one from the Crystallography Open Database"}, "ground_state": {"method": "r²SCAN", "program": "dft", "energy_above_hull_meV_per_atom": 0, "magnetic_order": "none"}, "notes_on_the_results": {"notes": ["Without the coupling, neither edge is a threefold level that lies clear of the other bands, so no split-off energy is given.", "Spins at the valence edge: the band's two branches lie within 1 meV of each other. Near Γ they have no splitting that is linear in k, or one with a coefficient under 0.05 eV Å. The fit gives about 0.009, which is too small to be resolved here.", "Spins at the conduction edge: the band's two branches lie 7.0 meV apart. The edge lies 0.023 Å⁻¹ from Γ, where time reversal makes them meet, and 1.5 meV lower than the band there. Near Γ they part by 2αk, with a linear coefficient α of 0.15 eV Å along [0 1 0] and next to nothing across it. The spins keep mostly to one axis, along [1 0 0]. Their component along it makes up 98% of their squared length, with each direction of k weighted by its splitting squared. Rashba's pattern makes up 63% of the spins' squared length, with the same weights."]}, "run_times": {"this_property": ["r²SCAN+SOC single point with band energies (68 atoms, 8 k-points, with a search for the band edges over many further k-points): 8.1 min on 16 vCPUs (AMD EPYC)."]}}